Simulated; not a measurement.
{"formula": "Ba2PdZn6Ga", "space_group": "R-3m", "property": "relaxed structure and formation energy", "method": {"name": "r²SCAN", "program": "dft", "known_error": "On alloys and other crystals with few anions or none in our tests, it missed measured formation enthalpies by 0.05 eV per atom and volumes by 1.5% on average. Its competing phases and elements may have used any of our builds. Put on one zero, their energies agreed within 0.13 meV per atom in nine of ten, but about one magnetic run in fifty ended in another state."}, "notes": ["A learned potential took the relaxation's first steps, and DFT finished it. No distortion of lower symmetry was looked for, except any that an order of spins or orbitals brings, so the crystal may be unstable against one.", "The hull is built from a list of measured and predicted phases of these elements, in the same method. Most of those were relaxed by a learned potential and then loosely by DFT, which in a few left the potential's cell as it was.", "In our tests the cohesive energies of 22 transition metals missed by 0.4 eV per atom on average, and a compound carries its elements' errors in proportion.", "The states at the Fermi level are averaged over about 0.1 eV.", "Our list of phases has no other structure of this formula, so none was compared."], "values": {"formation_energy_eV_per_atom": -0.328, "energy_above_hull_meV_per_atom": 62, "cohesive_energy_eV_per_atom": 2.31, "band_gap_eV": 0.0, "states_at_fermi_level_per_eV_per_atom": 0.45, "unenhanced_sommerfeld_coefficient_mJ_per_K2_per_mol_of_atoms": 1.07, "density_g_per_cm3": 6.27, "volume_Å3_per_atom": 22.33, "magnetic_order": "none", "dimensions_of_bonding": 3, "is_polar": false, "nearest_neighbours_Å": {"Pd–Zn": 2.45, "Zn–Ga": 2.6, "Ba–Zn": 3.41}, "neighbours": {"Ba": "12 Zn (3 at 3.41, 6 at 3.63 and 3 at 3.65 Å), 1 Pd at 3.64 Å, 3 Ga at 3.89 Å and 3 Ba at 4.07 Å", "Pd": "6 Zn at 2.45 Å and 2 Ba at 3.64 Å", "Zn": "1 Pd at 2.45 Å, 1 Ga at 2.60 Å, 4 Zn (2 at 2.62 and 2 at 2.83 Å) and 4 Ba (1 at 3.41, 2 at 3.63 and 1 at 3.65 Å)", "Ga": "6 Zn at 2.60 Å and 6 Ba at 3.89 Å [icosahedron]"}, "lowest_mixture_of_other_formulas": [{"formula": "BaZn5", "space_group": "Cmcm", "share_of_atoms": 0.6, "formation_energy_eV_per_atom": -0.26, "structure_is_from": "the Materials Project"}, {"formula": "BaPd2Zn3", "space_group": "Cmcm", "share_of_atoms": 0.2, "formation_energy_eV_per_atom": -0.529, "structure_is_from": "OQMD"}, {"formula": "BaGa2", "space_group": "P6/mmm", "share_of_atoms": 0.1, "formation_energy_eV_per_atom": -0.577, "structure_is_from": "the Materials Project"}, {"formula": "BaPdGa", "space_group": "P2_13", "share_of_atoms": 0.1, "formation_energy_eV_per_atom": -0.705, "structure_is_from": "Alexandria"}], "energy_above_that_mixture_meV_per_atom": 62}, "structure": {"cell": {"a": 6.627, "c": 17.614}, "sites": [["Ba", "6c", 0, 0, 0.2065], ["Pd", "3a", 0, 0, 0], ["Zn", "18h", 0.1317, 0.8683, 0.6203], ["Ga", "3b", 0, 0, 0.5]], "relaxed_in": "r²SCAN", "before_relaxation": {"source": "a calculated one from the Alexandria database", "space_group": "R-3m", "cell": {"a": 6.717, "c": 17.871}, "sites": [["Ba", "6c", 0, 0, 0.2083], ["Pd", "3a", 0, 0, 0], ["Zn", "18h", 0.1332, 0.8668, 0.6182], ["Ga", "3b", 0, 0, 0.5]]}}, "notes_on_the_results": {"notes": ["The formation energy is relative to bcc Ba, fcc Pd (ferromagnetic in r²SCAN, unlike the real metal; the moments lower that metal by about 10 meV per Pd atom), hcp Zn and α-Ga.", "No lower state came from starting with parallel spins."]}, "run_times": {"relaxation_and_ground_state": ["The learned potential PET-MAD, first guess at the structure, which DFT may not use (10 atoms): 15 s on 4 vCPUs (AMD EPYC).", "r²SCAN single point, 5 runs (10 atoms): from 9 s (162 k-points, light settings) to 17 s (432 k-points) on 4 vCPUs (AMD EPYC), summing to 65 s.", "r²SCAN relaxation (10 atoms, 6×6×6 k-mesh, 6 steps): 9 s on 16 vCPUs (AMD EPYC).", "r²SCAN single point with band energies (10 atoms, 6×6×6 k-mesh, bands at 111 k-points): 12 s on 16 vCPUs (AMD EPYC).", "Together these used 11 vCPU-minutes."]}}